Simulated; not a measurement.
{"formula": "Zr4ZnP", "space_group": "P4/mcc", "property": "electric field gradients and quadrupole couplings", "method": {"name": "r²SCAN", "program": "dft", "known_error": "In our tests on 74 crystals, 83 quadrupole couplings of various elements lay typically 10% from the measured ones, and within 25% four times in five, though small ones can be far off."}, "notes": ["The gradients are for atoms at rest. Vzz is the tensor's principal value of largest size. A coupling is the size of eQVzz/h, for the isotope's tabulated quadrupole moment Q (Stone, IAEA, INDC(NDS)-0833, 2021)."], "caution": "Some of these results are doubtful; see the notes after them.", "values": {"sites": {"Zr": {"Vzz_1e21_V_per_m2": 5.86, "asymmetry": 0.12, "isotope": "91Zr", "quadrupole_coupling_size_MHz": 24.9, "highest_NQR_line_MHz": 7.46}, "Zn": {"Vzz_1e21_V_per_m2": 2.22, "asymmetry": 0.0, "Vzz_axis": "along c (towards a neighbouring Zn)", "isotope": "67Zn", "quadrupole_coupling_size_MHz": 6.56, "highest_NQR_line_MHz": 1.97}, "P": {"Vzz_1e21_V_per_m2": 7.63, "asymmetry": 0.0}}}, "structure": {"cell": {"a": 6.525, "c": 5.427}, "sites": [["Zr", "8m", 0.1626, 0.3514, 0], ["Zn", "2a", 0, 0, 0.25], ["P", "2c", 0.5, 0.5, 0.25]], "relaxed_in": "r²SCAN", "starting_structure": "a calculated one from the Alexandria database"}, "ground_state": {"method": "r²SCAN", "program": "dft", "energy_above_hull_meV_per_atom": 53, "magnetic_order": "none"}, "notes_on_the_results": {"notes": ["At Zr and P, a coarser mesh of k-points may change the gradient by up to a quarter, or by 0.04 × 10²¹ V/m² where it is small."]}, "run_times": {"this_property": ["r²SCAN single point with electric field gradients (12 atoms, 784 k-points): 10 s on 16 vCPUs (AMD EPYC).", "r²SCAN single point with electric field gradients (12 atoms, 384 k-points): 22 s on 4 vCPUs (AMD EPYC).", "Together these used 4.1 vCPU-minutes."]}}